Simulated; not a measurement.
{"formula": "Sc4Ir7Si6", "space_group": "Im-3m", "property": "shifts of the vibrations at Γ with pressure", "method": {"name": "harmonic modes at Γ, from force constants by perturbation theory in r²SCAN, in cells with 2% less and more volume, with the shape and atoms relaxed", "program": "The DFT code, with our own scripts for the modes and their slopes", "known_error": "In our only test on a metal, Sb, the slope was nearly twice the measured one, while in 14 insulators without moments, half of 62 measured slopes, all under 10 cm⁻¹ per GPa, were met within 0.4."}, "notes": ["A Grüneisen parameter is −d ln ν/d ln V, and a slope is that times the frequency over the bulk modulus, both at zero pressure and 0 K.", "In our tests, two codes' Grüneisen parameters differed by up to 0.15 for lines above 170 cm⁻¹, and mostly by up to 0.4 for those from 90 to 150, and none under 90 was compared. For a line near 90 cm⁻¹ that pressure softens fast, they were −5.9 and −4.4.", "In our tests on 20 non-magnetic metals in r²SCAN, 1.5 times the k-points along each axis changed the highest line's Grüneisen parameter by 3% or less in 18, and by 10 and 14% in the other two.", "The k-points can move a metal's low modes far: in our tests a denser mesh raised one by half in one metal, and made a large imaginary one real in another.", "The values leave out spin–orbit coupling."], "caution": "Some of these results are doubtful; see the notes after them.", "values": {"highest_mode_slope_cm-1_per_GPa": 3.7, "highest_mode_gruneisen_parameter": 1.87, "least_gruneisen_parameter_of_modes_from_50_cm-1": 1.26, "modes": [{"frequency_cm-1": 71, "symmetry": "T1u", "allowed_in": "infrared", "gruneisen_parameter": 3.4, "slope_cm-1_per_GPa": 1.2, "kinetic_energy_and_motion": "Sc 58%, Ir 33%"}, {"frequency_cm-1": 116, "symmetry": "T1g", "allowed_in": "neither Raman nor infrared", "gruneisen_parameter": 1.4, "slope_cm-1_per_GPa": 0.8, "kinetic_energy_and_motion": "Ir 99%"}, {"frequency_cm-1": 124, "symmetry": "T1u", "allowed_in": "infrared", "gruneisen_parameter": 3.1, "slope_cm-1_per_GPa": 1.9, "kinetic_energy_and_motion": "Ir 85%"}, {"frequency_cm-1": 125, "symmetry": "T2u", "allowed_in": "neither Raman nor infrared", "gruneisen_parameter": 1.7, "slope_cm-1_per_GPa": 1.0, "kinetic_energy_and_motion": "Ir 99%"}, {"frequency_cm-1": 139, "symmetry": "A2g", "allowed_in": "neither Raman nor infrared", "gruneisen_parameter": 1.9, "slope_cm-1_per_GPa": 1.3, "kinetic_energy_and_motion": "Ir 100%"}, {"frequency_cm-1": 148, "symmetry": "A2u", "allowed_in": "neither Raman nor infrared", "gruneisen_parameter": 2.7, "slope_cm-1_per_GPa": 2.0, "kinetic_energy_and_motion": "Sc 100%"}, {"frequency_cm-1": 156, "symmetry": "T2g", "allowed_in": "Raman", "gruneisen_parameter": 1.6, "slope_cm-1_per_GPa": 1.2, "kinetic_energy_and_motion": "Ir 99%"}, {"frequency_cm-1": 170, "symmetry": "T1u", "allowed_in": "infrared", "gruneisen_parameter": 1.85, "slope_cm-1_per_GPa": 1.6, "kinetic_energy_and_motion": "Ir 77%, Sc 22%"}, {"frequency_cm-1": 177, "symmetry": "Eg", "allowed_in": "Raman", "gruneisen_parameter": 1.71, "slope_cm-1_per_GPa": 1.5, "kinetic_energy_and_motion": "Ir 89%"}, {"frequency_cm-1": 192, "symmetry": "T2u", "allowed_in": "neither Raman nor infrared", "gruneisen_parameter": 2.04, "slope_cm-1_per_GPa": 1.9, "kinetic_energy_and_motion": "Sc 78%, Si 21%"}, {"frequency_cm-1": 224, "symmetry": "T1u", "allowed_in": "infrared", "gruneisen_parameter": 2.51, "slope_cm-1_per_GPa": 2.8, "kinetic_energy_and_motion": "Sc 88%"}, {"frequency_cm-1": 239, "symmetry": "Eu", "allowed_in": "neither Raman nor infrared", "gruneisen_parameter": 2.04, "slope_cm-1_per_GPa": 2.4, "kinetic_energy_and_motion": "Sc 100%"}, {"frequency_cm-1": 325, "symmetry": "T1u", "allowed_in": "infrared", "gruneisen_parameter": 2.08, "slope_cm-1_per_GPa": 3.3, "kinetic_energy_and_motion": "Si 92%; stretches Ir–Si"}, {"frequency_cm-1": 327, "symmetry": "T1g", "allowed_in": "neither Raman nor infrared", "gruneisen_parameter": 1.39, "slope_cm-1_per_GPa": 2.2, "kinetic_energy_and_motion": "Si 99%; stretches Ir–Si"}, {"frequency_cm-1": 347, "symmetry": "T2g", "allowed_in": "Raman", "gruneisen_parameter": 1.26, "slope_cm-1_per_GPa": 2.1, "kinetic_energy_and_motion": "Si 99%; stretches Ir–Si"}, {"frequency_cm-1": 359, "symmetry": "Eg", "allowed_in": "Raman", "gruneisen_parameter": 2.01, "slope_cm-1_per_GPa": 3.5, "kinetic_energy_and_motion": "Si 89%; stretches Ir–Si"}, {"frequency_cm-1": 377, "symmetry": "T1u", "allowed_in": "infrared", "gruneisen_parameter": 1.39, "slope_cm-1_per_GPa": 2.6, "kinetic_energy_and_motion": "Si 82%; stretches Ir–Si"}, {"frequency_cm-1": 381, "symmetry": "T2u", "allowed_in": "neither Raman nor infrared", "gruneisen_parameter": 1.3, "slope_cm-1_per_GPa": 2.5, "kinetic_energy_and_motion": "Si 79%, Sc 21%; stretches Ir–Si"}, {"frequency_cm-1": 399, "symmetry": "A1g", "allowed_in": "Raman", "gruneisen_parameter": 1.87, "slope_cm-1_per_GPa": 3.7, "kinetic_energy_and_motion": "Si 100%; stretches Ir–Si"}], "bulk_modulus_GPa": 203}, "structure": {"cell": {"a": 8.023}, "sites": [["Sc", "8c", 0.25, 0.25, 0.25], ["Ir", "2a", 0, 0, 0], ["Ir", "12d", 0.25, 0, 0.5], ["Si", "12e", 0.3181, 0, 0]], "relaxed_in": "r²SCAN", "starting_structure": "a calculated one from the Materials Project"}, "ground_state": {"method": "r²SCAN", "program": "dft", "energy_above_hull_meV_per_atom": 0, "magnetic_order": "none"}, "notes_on_the_results": {"notes": ["If it's really a metal, free electrons largely hide the infrared lines.", "A separate calculation of its harmonic spectrum, by frozen waves, found no imaginary mode at its own wavevectors."]}, "run_times": {"this_property": ["r²SCAN relaxation in a fixed cell, 3 runs (17 atoms, 7×7×7 k-mesh): from 9 s (2 steps) to 11 s (3 steps) on 16 vCPUs (AMD EPYC), summing to 30 s.", "r²SCAN DFPT Γ-point phonons with their ground state, 3 runs (17 atoms, 7×7×7 k-mesh): 18 to 19 min each on 16 vCPUs (AMD EPYC), summing to 55 min.", "Together these used 15 vCPU-hours."]}}